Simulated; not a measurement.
{"formula": "PtC6N4H12Cl2", "space_group": "P-1", "property": "relaxed structure and formation energy", "method": {"name": "r²SCAN+rVV10", "program": "dft", "known_error": "On molecular and organic crystals with hydrogen in our tests, none with a Hubbard U, it put 14 formation energies 0.1 eV per atom below their measured enthalpies, and made volumes 5% too small, on average. Its competing phases and elements may have used any of our builds. Put on one zero, their energies agreed within 0.13 meV per atom in nine of ten, but about one magnetic run in fifty ended in another state."}, "notes": ["The values with spin–orbit coupling rest on a further run, with no atom moved. All the others leave it out.", "The hull is built from a list of measured and predicted phases of these elements, in the same method. Most of those were relaxed by a learned potential and then loosely by DFT, which in a few left the potential's cell as it was.", "In our tests the cohesive energies of 22 transition metals missed by 0.4 eV per atom on average, and a compound carries its elements' errors in proportion.", "The formation energy leaves out zero-point energy, which matters with so much hydrogen.", "The cohesive energy is relative to free atoms, and not to free molecules.", "An organic compound can lie far above the hull and still keep, since its bonds change only over high barriers.", "A label such as C1 counts that element's sites, in the structure's order.", "The formation energy is relative to fcc Pt, graphite, N₂ molecules, H₂ molecules and Cl₂ molecules.", "Our list of phases has no other structure of this formula, so none was compared.", "In a crystal of molecules, the gap in r²SCAN+rVV10 was typically 35 to 45% narrower than by G₀W₀ in our tests."], "structure": {"cell": {"a": 5.398, "b": 7.2, "c": 7.605, "alpha": 115.34, "beta": 91.81, "gamma": 93.73}, "sites": [["Pt", "1a", 0, 0, 0], ["C", "2i", 0.3111, 0.1831, 0.7674], ["C", "2i", 0.3111, 0.2122, 0.4682], ["C", "2i", 0.3283, 0.6331, 0.281], ["N", "2i", 0.189, 0.1299, 0.8632], ["N", "2i", 0.4391, 0.2324, 0.6497], ["H", "2i", 0.2238, 0.3527, 0.4908], ["H", "2i", 0.2417, 0.6498, 0.1579], ["H", "2i", 0.1699, 0.0823, 0.417], ["H", "2i", 0.2059, 0.6799, 0.4013], ["H", "2i", 0.3642, 0.4723, 0.2367], ["H", "2i", 0.448, 0.1833, 0.359], ["Cl", "2i", 0.1844, 0.6995, 0.8286]], "relaxed_in": "r²SCAN+rVV10", "before_relaxation": {"source": "a measured one from the Crystallography Open Database", "space_group": "P-1", "cell": {"a": 5.417, "b": 7.501, "c": 7.586, "alpha": 115, "beta": 90.65, "gamma": 93.28}, "sites": [["Pt", "1a", 0, 0, 0], ["C", "2i", 0.3136, 0.1771, 0.7656], ["C", "2i", 0.318, 0.2219, 0.4739], ["C", "2i", 0.338, 0.6284, 0.2708], ["N", "2i", 0.1988, 0.1167, 0.854], ["N", "2i", 0.4427, 0.2337, 0.6524], ["H", "2i", 0.176, 0.3042, 0.5087], ["H", "2i", 0.2162, 0.6863, 0.2175], ["H", "2i", 0.2598, 0.0848, 0.392], ["H", "2i", 0.2647, 0.6023, 0.3759], ["H", "2i", 0.3857, 0.5045, 0.1677], ["H", "2i", 0.4339, 0.269, 0.4023], ["Cl", "2i", 0.1641, 0.7034, 0.826]]}}, "values": {"formation_energy_eV_per_atom": -0.127, "energy_above_hull_meV_per_atom": 294, "cohesive_energy_eV_per_atom": 4.22, "band_gap_eV": 3.08, "gap_is_direct": false, "least_direct_gap_eV": 3.16, "density_g_per_cm3": 2.54, "volume_Å3_per_atom": 10.64, "magnetic_order": "none", "formation_energy_with_spin_orbit_eV_per_atom": -0.125, "band_gap_with_spin_orbit_eV": 2.99, "least_direct_gap_with_spin_orbit_eV": 3.06, "dimensions_of_bonding": 0, "is_polar": false, "nearest_neighbours_Å": {"C–H": 1.09, "C–N": 1.16, "Pt–N": 1.94, "Pt–Cl": 2.31}, "neighbours": {"Pt": "2 N at 1.94 Å (180° apart) and 2 Cl at 2.31 Å [PtN₂Cl₂ square]", "C1": "2 N at 1.16 and 1.30 Å (176° apart)", "C2 and C3": "3 H at 1.09 Å and 1 N at 1.47 Å", "N1": "1 C at 1.16 Å and 1 Pt at 1.94 Å (C–N–Pt 171°)", "N2": "3 C (1 at 1.30 and 2 at 1.47 Å)", "H1, H2, H3, H4, H5 and H6": "1 C at 1.09 Å", "Cl": "1 Pt at 2.31 Å"}, "lowest_mixture_of_other_formulas": [{"formula": "NH4Cl", "space_group": "P-43m", "share_of_atoms": 0.384, "formation_energy_eV_per_atom": -0.706, "structure_is_from": "the Materials Project"}, {"formula": "Pt(NH3)4Cl2·4NH3", "space_group": "P2_1/c", "share_of_atoms": 0.28, "formation_energy_eV_per_atom": -0.471, "structure_is_from": "the Materials Project"}, {"formula": "C", "share_of_atoms": 0.224}, {"formula": "C3H6N6", "space_group": "P2_1/c", "share_of_atoms": 0.08, "formation_energy_eV_per_atom": -0.23}, {"formula": "Pt", "share_of_atoms": 0.032}], "energy_above_that_mixture_meV_per_atom": 294}, "measured": ["Measured at 100 K: a = 5.417 Å, b = 7.501 Å, c = 7.586 Å, α = 115.00°, β = 90.65° and γ = 93.28° (Bokach et al., Inorganic Chemistry, 2003; COD 4312507). The relaxed volume is 4.6% smaller. In the measured cell, the relaxed fractional coordinates put every atom but H within 0.12 Å of its measured place, and every H within 0.68 Å. A measured place of H is often rough, above all where it was found with X-rays, which hardly see H and put it too near the atom that it is bonded to.", "Measured: volume 11.15 Å³/atom (100 K, diffraction)."], "notes_on_the_results": {"notes": ["DFT reaches this structure both by itself and after a learned potential has taken the relaxation's first steps. No distortion of lower symmetry was looked for, except any that an order of spins or orbitals brings, so the crystal may be unstable against one.", "The strongest bonds, judged by their lengths, form separate PtC₆N₄H₁₂Cl₂ groups, and the shortest contact between those is H–H at 2.51 Å. Between atoms other than H it is N–N at 3.27 Å.", "No moments survive from a start with parallel spins.", "The band gap is indirect, from a point near k = (0.13, 0.14, −0.35) to a point near k = (0.37, −0.48, 0.31). The least direct gap lies at a point near k = (0.12, 0.3, −0.34). Here k is in the reciprocal axes of the conventional cell."]}, "run_times": {"relaxation_and_ground_state": ["The learned potential PET-MAD, first guess at the structure, which DFT may not use (25 atoms): 16 s on 4 vCPUs (Intel Xeon).", "r²SCAN+rVV10 single point, 3 runs (25 atoms, 36 k-points): from 5 s to 7 s (spin-polarised) on 16 vCPUs, summing to 18 s.", "r²SCAN+rVV10 relaxation, 5 runs (25 atoms): from 7 s (45 k-points, 2 steps) to 22 s (36 k-points, 13 steps) on 16 vCPUs, summing to 70 s.", "r²SCAN+rVV10 single point with band energies, 2 runs (25 atoms, 45 k-points): 6 s (bands at 151 k-points) and 9 s (bands at 89 k-points) on 16 vCPUs (AMD EPYC).", "r²SCAN+rVV10+SOC single point with band energies (25 atoms, 36 k-points, bands at 14 k-points): 17 s on 16 vCPUs (AMD EPYC).", "Together these used 33 vCPU-minutes."]}}